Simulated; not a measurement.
{"title": "The residual resistivity of amorphous Ni36Al54N10", "composition, at.%": {"Ni": 35.7, "Al": 54.3, "N": 10.0}, "series": ["The residual resistivity of amorphous Ni–Al–N with Ni:Al about 2:3", "The residual resistivity of amorphous Ni–Al–N with about 10 at.% N"], "method": "The Kubo–Greenwood formula, summed by our own script on the levels and velocities of plane-wave PAW DFT in VASP 6.6.1, in r²SCAN, PBEsol and LDA, all on structures that PBEsol relaxed at 520 eV on 2×2×2 k-points. Each method has one self-consistent run on each cell, on 8 other inequivalent k-points, at 400 eV, with a Gaussian smearing of 0.1 eV and the PBE PAW datasets N, Al and Ni. These cells have no spin, since PBEsol, begun with parallel moments, had kept none over 0.15 μB by the end of its relaxation, though its iterations can lose weak ones. A periodic cell conducts perfectly by itself, so each one's conductivity, as a mean over directions, was summed with an added scattering rate η of 0.1 to 0.5 eV (a Lorentzian's half width), and fitted to 1/(ρ + aη) + cη. The result is the cells' mean ρ, and the extrapolation is our own. The atoms are at rest, so it leaves out phonons, as well as grain boundaries, surfaces, spin–orbit coupling and localisation beyond the cell.", "structures found by": "Three glasses of 140 atoms in a cube were quenched on the learned potential PET-MAD-XS, which has no spin, with every mass set to 40 u. Each random packing was held at 4200 K for 4 ps, cooled to 1260 K at a fixed volume, in 20 ps, and then further at zero pressure. The learned potential PET-MAD relaxed its atoms, and PBEsol then relaxed those and its volume. That is a far faster quench than any real one, and a deposited film may be less dense, differently ordered, partly crystalline or of several phases.", "our tests": "We haven't tested the size of the glass's cell, or the speed of its quench.", "lab check": "This method missed its lab check on glasses. r²SCAN (or PBEsol, for one with moments) was off by a factor of 1.5 on average, where our limit for passing is 1.35, against the measured resistivities of 14 amorphous alloys of transition metals with Si, Al or N. It was too low for 12 of them, and sevenfold too low for the richest in Si. It also put two of Ti with Si in the wrong order, among three pairs that differ only in composition. All were of two elements, only one had N, and none had Cu, Ru, Rh, Ir, B, C, O or two transition metals.", "results": {"r²SCAN": {"the residual resistivity, in µΩ·cm": 195, "the same from each cell alone, µΩ·cm": [189, 184, 210], "the same from η of 0.2 to 0.6 eV, µΩ·cm": 197, "states at the Fermi level, per eV and atom": 0.3}, "PBEsol": {"the residual resistivity, in µΩ·cm": 183, "the same from each cell alone, µΩ·cm": [180, 172, 197], "the same from η of 0.2 to 0.6 eV, µΩ·cm": 185, "states at the Fermi level, per eV and atom": 0.33}, "LDA": {"the residual resistivity, in µΩ·cm": 180, "the same from each cell alone, µΩ·cm": [177, 169, 194], "the same from η of 0.2 to 0.6 eV, µΩ·cm": 182, "states at the Fermi level, per eV and atom": 0.32}}, "the methods' range, as % of their mean": 8, "each element's rough share of the states at the Fermi level within the atoms' spheres, in r²SCAN, %": {"Ni": 83, "Al": 14, "N": 4}, "the relaxed cells, in PBEsol": {"density, g/cm³": 4.86, "shortest and typical distance from an atom of the first element to the nearest of the second, Å": {"N–N": [2.64, 2.76], "N–Ni": [1.95, 3.0], "N–Al": [1.81, 1.89], "Ni–Ni": [2.32, 2.51], "Ni–Al": [2.21, 2.35], "Al–Al": [2.46, 2.65]}}, "the first cell": {"vectors, Å": [[12.08, 0.0, 0.0], [0.0, 12.08, 0.0], [0.0, 0.0, 12.08]], "atoms, Å": [["N", 1.15, 9.88, 6.76], ["N", 10.32, 4.71, 6.54], ["N", 12.02, 7.39, 6.62], ["N", 1.4, 2.15, 8.7], ["N", 9.11, 6.14, 2.33], ["N", 7.21, 7.94, 1.26], ["N", 0.87, 0.53, 6.51], ["N", 5.47, 3.23, 11.99], ["N", 3.22, 11.35, 1.04], ["N", 0.68, 5.01, 7.79], ["N", 6.74, 8.72, 5.94], ["N", 6.47, 6.88, 3.9], ["N", 4.84, 9.37, 0.01], ["N", 9.45, 7.56, 5.0], ["Al", 0.61, 9.64, 8.59], ["Al", 4.31, 0.57, 5.06], ["Al", 7.44, 7.7, 11.44], ["Al", 3.22, 10.78, 9.32], ["Al", 3.11, 5.36, 10.04], ["Al", 10.04, 5.54, 0.66], ["Al", 5.88, 1.26, 11.91], ["Al", 1.64, 3.44, 4.74], ["Al", 2.45, 1.16, 7.46], ["Al", 3.01, 9.26, 7.06], ["Al", 3.85, 5.35, 6.55], ["Al", 9.02, 7.35, 9.11], ["Al", 1.17, 1.48, 10.48], ["Al", 11.73, 3.68, 11.43], ["Al", 4.3, 4.12, 4.06], ["Al", 11.97, 5.59, 6.11], ["Al", 11.41, 10.37, 4.24], ["Al", 2.08, 3.74, 7.93], ["Al", 2.38, 2.28, 1.15], ["Al", 9.76, 1.06, 5.41], ["Al", 7.16, 6.23, 2.31], ["Al", 7.21, 4.08, 0.5], ["Al", 9.27, 11.67, 3.27], ["Al", 6.39, 3.44, 10.19], ["Al", 3.27, 11.7, 2.92], ["Al", 5.7, 10.16, 10.57], ["Al", 0.6, 6.08, 1.65], ["Al", 8.54, 11.91, 9.66], ["Al", 4.66, 4.15, 1.41], ["Al", 5.52, 1.36, 7.15], ["Al", 8.88, 2.41, 8.82], ["Al", 1.08, 6.88, 8.13], ["Al", 3.19, 6.29, 0.85], ["Al", 7.12, 0.63, 4.61], ["Al", 0.83, 6.62, 11.1], ["Al", 5.53, 7.46, 6.94], ["Al", 1.35, 11.7, 0.82], ["Al", 11.73, 9.45, 1.71], ["Al", 4.39, 7.79, 10.51], ["Al", 5.09, 10.97, 1.11], ["Al", 0.4, 9.28, 11.26], ["Al", 2.26, 6.13, 4.1], ["Al", 10.46, 6.71, 3.7], ["Al", 11.96, 1.68, 7.77], ["Al", 9.84, 0.68, 0.78], ["Al", 7.9, 11.05, 11.93], ["Al", 10.37, 8.32, 6.49], ["Al", 2.94, 8.45, 2.99], ["Al", 9.23, 7.95, 1.57], ["Al", 3.76, 2.94, 11.02], ["Al", 7.89, 11.77, 7.08], ["Al", 9.18, 3.93, 10.79], ["Al", 2.97, 9.78, 11.99], ["Al", 1.89, 11.28, 5.61], ["Al", 7.57, 9.19, 7.67], ["Al", 1.09, 8.38, 5.48], ["Al", 10.85, 4.67, 8.39], ["Al", 10.8, 3.64, 4.78], ["Al", 11.27, 11.59, 9.59], ["Al", 11.98, 3.56, 2.1], ["Al", 5.54, 10.34, 6.18], ["Al", 9.91, 9.39, 11.05], ["Al", 0.94, 1.1, 3.17], ["Al", 7.71, 7.13, 5.35], ["Al", 7.71, 10.01, 4.85], ["Al", 5.42, 1.58, 2.75], ["Al", 9.15, 4.3, 2.83], ["Al", 4.54, 0.9, 9.49], ["Al", 5.43, 8.46, 4.17], ["Al", 11.68, 11.19, 6.86], ["Al", 8.49, 4.54, 6.11], ["Al", 5.48, 5.61, 9.05], ["Al", 8.05, 2.06, 2.17], ["Al", 6.21, 3.86, 7.16], ["Al", 7.4, 9.67, 2.26], ["Al", 5.27, 7.9, 1.13], ["Ni", 6.02, 5.4, 5.21], ["Ni", 3.5, 7.54, 5.49], ["Ni", 10.49, 5.86, 10.4], ["Ni", 7.8, 2.05, 6.69], ["Ni", 3.18, 2.02, 3.49], ["Ni", 8.38, 2.83, 4.46], ["Ni", 1.58, 8.11, 0.89], ["Ni", 7.05, 0.01, 1.74], ["Ni", 9.83, 3.1, 0.82], ["Ni", 9.69, 10.74, 5.81], ["Ni", 7.58, 5.59, 10.37], ["Ni", 0.49, 7.89, 3.26], ["Ni", 6.6, 3.89, 2.95], ["Ni", 9.55, 10.33, 1.38], ["Ni", 1.94, 4.4, 11.98], ["Ni", 5.76, 10.91, 3.58], ["Ni", 3.39, 0.5, 11.51], ["Ni", 0.19, 5.2, 3.8], ["Ni", 8.17, 1.68, 11.36], ["Ni", 10.55, 1.6, 10.63], ["Ni", 2.17, 8.41, 9.88], ["Ni", 7.35, 6.03, 7.58], ["Ni", 12.06, 1.69, 5.22], ["Ni", 4.42, 3.39, 8.67], ["Ni", 3.97, 11.57, 7.24], ["Ni", 3.54, 7.09, 8.24], ["Ni", 11.37, 7.97, 9.6], ["Ni", 11.32, 11.25, 11.91], ["Ni", 1.41, 10.3, 3.33], ["Ni", 7.86, 9.65, 9.99], ["Ni", 0.03, 1.66, 0.69], ["Ni", 1.37, 11.18, 10.5], ["Ni", 4.55, 6.39, 3.02], ["Ni", 4.81, 9.23, 8.55], ["Ni", 10.18, 2.81, 6.93], ["Ni", 10.45, 1.83, 3.08], ["Ni", 9.51, 9.1, 3.68], ["Ni", 6.81, 1.41, 9.13], ["Ni", 6.13, 11.2, 8.45], ["Ni", 3.67, 2.98, 6.17], ["Ni", 5.91, 2.61, 5.01], ["Ni", 0.8, 4.81, 9.76], ["Ni", 2.44, 4.4, 2.42], ["Ni", 3.67, 10.09, 4.69], ["Ni", 11.49, 11.73, 2.27], ["Ni", 9.89, 9.92, 8.3], ["Ni", 11.14, 7.59, 0.21], ["Ni", 6.52, 7.7, 9.27], ["Ni", 5.37, 5.96, 11.61], ["Ni", 9.93, 0.52, 7.84]]}, "run_times": ["melting and quenching, on the learned potential PET-MAD-XS, 3 runs (140 atoms): 855 to 1,160 s each on 4 vCPUs (AMD EPYC, Intel Xeon).", "relaxations with the learned potential PET-MAD, and not DFT, 3 runs (140 atoms): 28 to 33 s each on 4 vCPUs (Intel Xeon).", "PBEsol test for moments, in VASP, 3 runs (140 atoms): 367 to 514 s each on 32 vCPUs (AMD EPYC, Intel Xeon).", "PBEsol relaxation, in VASP, 9 runs (140 atoms): 554 to 2,321 s each on 32 vCPUs (AMD EPYC).", "r²SCAN single point with optical matrix elements, in VASP, 3 runs (140 atoms): 808 to 1,460 s each on 32 vCPUs (AMD EPYC, Intel Xeon).", "PBEsol single point with optical matrix elements, in VASP, 3 runs (140 atoms): 443 to 612 s each on 32 vCPUs (AMD EPYC, Intel Xeon).", "LDA single point with optical matrix elements, in VASP, 3 runs (140 atoms): 621 to 821 s each on 32 vCPUs (AMD EPYC, Intel Xeon)."]}